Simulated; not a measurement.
{"formula": "Fr2PaI6", "space_group": "Fm-3m", "property": "electric field gradients and quadrupole couplings", "method": {"name": "r²SCAN+rVV10", "program": "dft", "known_error": "In our tests on 74 crystals, none a known magnet or with a U, 83 quadrupole couplings lay typically 10% from the measured ones, but small ones can be far off, and in four salts with nearly degenerate d orbitals Fe's Mössbauer splittings were mostly 1.6 to 3 times too large."}, "notes": ["The gradients are for atoms at rest. Vzz is the tensor's principal value of largest size. A coupling is the size of eQVzz/h, for the isotope's tabulated quadrupole moment Q (Stone, IAEA, INDC(NDS)-0833, 2021).", "Spin–orbit coupling is left out, which can move the gradients at and beside Pa and I. In our tests it moved some heavy elements' by next to nothing, and Bi's in Bi₂Se₃ by over half.", "The gradients are those of the magnetic state, whose order, uneven filling of the orbitals or slight distortion can give a site a gradient or an asymmetry that the structure's symmetry forbids. Where it makes a site's atoms differ, the largest is given. An NQR line leaves out the hyperfine field of that order, which would split it.", "The remaining notes are on the crystal's structure and ground state.", "Nearly all the compounds of Fr from which the hull is built are copies of like elements' compounds, so a missing competing phase is likelier than usual.", "Few compounds of Pa have been made, so a missing competing phase is likelier than usual.", "A partly filled 5f shell has several states in r²SCAN, and a calculation can end in one that is up to 0.1 eV per atom above the lowest, with another gap and another ranking of the magnetic orders.", "r²SCAN puts the filled 5f levels of protactinium too high and the empty ones too low, so the real gap may be much wider than r²SCAN's, as it was by 1.5 to 2 eV in our tests of three dioxides.", "With spin–orbit coupling a gap in r²SCAN+rVV10 is usually too narrow, so it needn't be nearer the real one than the gap without.", "r²SCAN+rVV10 can choose the wrong magnetic order, or give one to a crystal that really has none."], "caution": "The crystal's structure or ground state is in some doubt; see the notes after the results.", "structure": {"cell": {"a": 11.926}, "sites": [["Fr", "8c", 0.25, 0.25, 0.25], ["Pa", "4a", 0, 0, 0], ["I", "24e", 0.2536, 0, 0]], "relaxed_in": "r²SCAN+rVV10", "starting_structure": "a guess, made by putting other elements into another crystal's structure, with its cell estimated from like compounds, by learned potentials and a fit to DFT's volumes"}, "values": {"sites": {"Fr": {"Vzz_1e21_V_per_m2": 0.0}, "Pa": {"Vzz_1e21_V_per_m2": 0.0}, "I": {"Vzz_1e21_V_per_m2": 6.73, "asymmetry": 0.0, "Vzz_axis": "along ⟨100⟩ (towards a neighbouring Pa)", "isotope": "127I", "quadrupole_coupling_size_MHz": 112, "highest_NQR_line_MHz": 33.6}}}, "ground_state": {"method": "r²SCAN+rVV10", "program": "dft", "energy_above_hull_meV_per_atom": 0, "magnetic_order": "antiferromagnetic"}, "notes_on_the_results": {"notes": ["Among the atoms of I, Vzz lies along 3 different directions.", "By Löwdin's projections, I's p orbital along the axis of Vzz holds 1.70 electrons, and the two across it 1.83 each on average. These counts move charge from anions to cations, so they compare only between sites with like neighbours, and to about 0.03 electron. In our tests an imbalance of under 0.2 electron followed the gradient poorly.", "The remaining notes are on the crystal's structure and ground state.", "The ground state's moments on protactinium are the spins alone, without the orbital moments that spin–orbit coupling brings. The real moments on protactinium, and their order, may be quite different, or they may vanish.", "The spins lie 8.4 Å or more apart and hardly couple, so they would be paramagnetic at all but the lowest temperatures.", "The ground state's band edges weren't searched for again with spin–orbit coupling, so its gap with that may be too wide."]}, "run_times": {"this_property": ["r²SCAN+rVV10 single point with electric field gradients (18 atoms, 64 k-points, spin-polarised): 66 s on 16 vCPUs (Intel Xeon).", "r²SCAN+rVV10 single point (18 atoms, 64 k-points, spin-polarised): 2.4 min on 16 vCPUs (Intel Xeon).", "Together these used 56 vCPU-minutes."]}}